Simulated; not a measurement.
{"step": "cyclo[CH(SiCl3)CHCHCHCH]* → (Cp)* + SiCl3*", "abbreviations": {"Cp": "cyclopentadienyl, C5H5"}, "face": "ScSi(010)", "about": "Part of a network of reactions for the thermal atomic layer deposition of ScSi on itself. The slab was cut from the crystal at rev-vdW-DF2's lattice (a = 3.975, b = 9.870, c = 3.658 Å), and is 7.6 Å thick, with its lowest 50% of atoms held and Sc and Si outermost. In rev-vdW-DF2 it had the lowest surface energy of 26 endings of 9 low-index faces that aren't polar, each in its smallest cell, at chemical potentials midway between those of the film's equilibria with its two neighbouring solids. In rev-vdW-DF2's tests of this slab with Cl, CO and an adatom, a finer k-mesh than the energies' moved an energy of adsorption by up to 0.01 eV (0.6%), a wider cell (where the site was the same) by 0.007 eV (0.3%), and more held layers by 0.02 eV (1.1%), where the percentages are of those energies' mean size. Its low work function can bring the program's warning of density in the vacuum, but 7.5 Å more vacuum moved the energies of HN(CH₃)₂, CH₃ and Br by at most 0.001 eV (0.1% of their binding).", "method": "Plane-wave PAW DFT in our DFT code. rev-vdW-DF2 made the structures and vibrations, from starts that learned potentials proposed, and r²SCAN+rVV10, optB88-vdW and RPBE are single points on those structures. optB88-vdW is close kin to rev-vdW-DF2, so their agreement shows little, and RPBE has no dispersion, so it binds large fragments too weakly. A star marks what is adsorbed. Each fragment is alone in its cell on a clean face, where a film that grows is crowded and rough. Energies are electronic, with no zero-point energy unless they say so. The slab is Sc32Si32, with its lowest 32 atoms held, in a cell of 1.16 nm² by 27.5 Å, with a dipole correction. Its k-mesh is 2×2 shifted for structures and 3×3 for energies, which are extrapolated from a Gaussian smearing of 0.2 eV. Each energy had a search for lower electronic states. rev-vdW-DF2's also tested for a magnet, and the other methods have spin only where it found one. Wavenumbers are with the slab held still, so by the reduced mass the stretch of a bond to one of its atoms is too low, by up to about half where that atom is much the lighter. Reactants and products are each at their lowest found, and apart, from runs that aren't among those timed here. For a metal complex that any cycle doses, a whole silane, H2, O2, O3 and N2O, that is only among the forms in which it lands from the gas. Free molecules and solids were relaxed in rev-vdW-DF2 too, in cells and meshes of their own, and each method has one cutoff for them and the slab. Atoms count as bonded within 1.22 times the sum of their covalent radii plus 0.1 Å, and hollows of different stacking aren't told apart.", "search": "The learned potential PET-MAD began 18 scans and 40 guesses with the bonds half made, and refined the lowest, which it also tried at 24 other places. Another learned potential climbed from 32 copies of the lowest tops. DFT tried 1 of the lowest paths, and a lower one may exist. Moves between sites and conformers are taken to be faster than the step. One calculator jumped between all these structures, which is the likely cause of any warning on its trajectory's energy.", "known_errors": ["Against 15 barriers of small molecules on Ru, Rh, Ir and NiAl, derived from measurements (three are those of functionals that match molecular beams, one of them RPBE), the mean absolute error was 0.41 eV (46% of the mean size) in rev-vdW-DF2, 0.50 (55%) in r²SCAN+rVV10, 0.35 (39%) in optB88-vdW and 0.16 (18%) in RPBE. On average rev-vdW-DF2 put the 7 from the gas 0.56 eV (77%) too low, the 5 splittings on the surface 0.29 eV (31%) too low and the 3 recombinations 0.28 eV (22%) too high. In rev-vdW-DF2, 29 differences between them of over 0.2 eV (0.87 on average) were 58% off, and 86% had the right sign. So rev-vdW-DF2 missed our pass mark (0.2 eV and 25%, with differences under 50% off and 85% right in sign). RPBE met it. Trends between faces are barely tested. No measured case had a halogen, a precursor or a large ligand, or was on Mo or a silicide.", "A random 162 steps were searched again on PET-MAD alone, about three times as hard and from another seed. In rev-vdW-DF2 its top was over 0.1 eV lower (about 14% of a typical barrier) in 24, and that much higher in 11. Only 10 of the lower ones were converged saddles that lead to the products, and those were at most 0.5 eV lower.", "As a test of the program alone, VASP made r²SCAN+rVV10 single points on the same structures for 1099 steps of smaller fragments without spin. Its barriers differed from our DFT code's by a mean 0.004 eV (0.6% of their mean size), and by at most 0.03."], "outcome": "In DFT a rough band between a minimum of the reactants and one of the products showed no saddle above both, so the top is the highest minimum on it.", "top_above_the_reactants_eV": {"rev-vdW-DF2": 0.0, "r²SCAN+rVV10": 0.02, "optB88-vdW": 0.0, "RPBE": 0.0, "range": "0.02 eV, of values near zero (0.02 eV without RPBE)"}, "top_above_the_free_molecule_eV": {"rev-vdW-DF2": -1.87, "r²SCAN+rVV10": -1.84, "optB88-vdW": -2.0, "RPBE": -0.27, "range": "1.73 eV, 116% of their mean size (0.16 eV without RPBE)", "signs": "agree"}, "reaction_energy_eV": {"rev-vdW-DF2": -2.3, "r²SCAN+rVV10": -2.3, "optB88-vdW": -2.35, "RPBE": -2.47, "range": "0.17 eV, 7% of their mean size (0.05 eV without RPBE)", "signs": "agree"}, "rates": {"about": "By transition-state theory, at kT/h over the highest in free energy of the top and the two sides, with no tunnelling, diffusion or count of equivalent paths. Where two fragments meet, a constant is per site, and is to be multiplied by both coverages. The adsorbate's atoms vibrate harmonically on a rigid slab, with imaginary modes and those under 50 cm⁻¹ raised to that, which understates the entropy of what is loosely bound.", "°C": [200, 300, 400], "forward": {"rev-vdW-DF2_zero_point_change_to_the_top_eV": 0.0, "rev-vdW-DF2_prefactor_over_the_top_at_300_°C_per_s": "1.8e+13", "log10_rate_constant_per_s": {"rev-vdW-DF2": [13.0, 13.1, 13.1], "r²SCAN+rVV10": [13.0, 13.1, 13.1], "optB88-vdW": [13.0, 13.1, 13.1], "RPBE": [13.0, 13.1, 13.1], "range": [0.0, 0.0, 0.0], "range_without_RPBE": [0.0, 0.0, 0.0]}}, "backward": {"rev-vdW-DF2_zero_point_change_to_the_top_eV": -0.07, "rev-vdW-DF2_prefactor_over_the_top_at_300_°C_per_s": "2.0e+12", "log10_rate_constant_per_s": {"rev-vdW-DF2": [-11.7, -7.5, -4.6], "r²SCAN+rVV10": [-11.8, -7.6, -4.6], "optB88-vdW": [-12.3, -8.0, -5.0], "RPBE": [-13.6, -9.1, -5.9], "range": [1.9, 1.6, 1.3], "range_without_RPBE": [0.6, 0.5, 0.4]}}, "from_the_gas": {"about": "Of an ideal gas that is trapped at every collision, and then either leaves or takes this step, on 15 sites a nm².", "collisions_per_site_and_s_at_10_Pa": [5700.0, 5200.0, 4800.0], "log10_chance_per_collision": {"rev-vdW-DF2": [0.0, 0.0, 0.0], "r²SCAN+rVV10": [0.0, 0.0, 0.0], "optB88-vdW": [0.0, 0.0, 0.0], "RPBE": [-1.6, -2.1, -2.3], "range": [1.6, 2.1, 2.3], "range_without_RPBE": [0.0, 0.0, 0.0]}}}, "in_rev-vdW-DF2": {"apart": {"cyclo[CH(SiCl3)CHCHCHCH]*": "Cl to 1 Sc (×2); C to 1 Sc (×4); H to 1 Sc; C to 2 Sc", "(Cp)*": "C to 1 Sc (×5)", "SiCl3*": "Si to 1 Sc; Cl to 1 Sc; Cl to 2 Sc"}, "along_the_path": {"before": {"eV_against_the_top_on_the_structures_mesh": 0.0, "parting_Si2–C5_Å": 1.89, "bonded": "Cl to 1 Sc (×2); C to 1 Sc (×4); H to 1 Sc; C to 2 Sc"}, "top": {"eV_against_the_top_on_the_structures_mesh": 0.0, "parting_Si2–C5_Å": 1.89, "bonded": "Cl to 1 Sc (×2); C to 1 Sc (×4); H to 1 Sc; C to 2 Sc"}, "after": {"eV_against_the_top_on_the_structures_mesh": -2.13, "parting_Si2–C5_Å": 5.0, "bonded": "Cl to 2 Sc; Cl to 1 Sc (×2); C to 1 Sc (×5)"}}, "at_the_top": {"bonds_to_the_slab_Å": {"Cl3–Sc(s)": [2.7], "Cl4–Sc(s)": [2.8], "C5–Sc(s)": [2.45], "H6–Sc(s)": [2.23], "C7–Sc(s)": [2.46], "C9–Sc(s)": [2.61], "C11–Sc(s)": [2.6], "C13–Sc(s)": [2.42, 2.78]}, "own_bonds_Å": {"Cl1–Si2": 2.07, "Si2–Cl3": 2.16, "Si2–Cl4": 2.17, "Si2–C5": 1.89, "C5–H6": 1.19, "C5–C7": 1.49, "C7–C9": 1.41, "C9–C11": 1.4, "C5–C13": 1.51, "C11–C13": 1.45}, "bader_charge_e": -1.21, "bader_charges_e": {"Cl1": -0.72, "Si2": 2.52, "Cl3": -0.77, "Cl4": -0.77, "C5": -0.73, "C7": -0.21, "C9": -0.1, "C11": -0.12, "C13": -0.3}, "work_function_eV": {"clean": 2.93, "with_it": 3.28}, "d_band_centre_of_the_bonded_atoms_when_clean_eV": 1.38, "largest_move_of_a_slab_atom_Å": 0.43, "wavenumbers_cm-1": "39 41 57 76 80 90 95 101 140 146 189 205 243 250 295 434 444 511 548 617 663 704 725 806 819 851 933 976 1009 1054 1071 1111 1208 1222 1299 1380 1417 1839 2916 3110 3131 3139", "structure_Å": "Cl1 0.00 0.00 5.48; Si2 -0.09 0.14 3.41; Cl3 -2.13 0.21 2.72; Cl4 0.77 2.03 2.81; C5 0.68 -1.27 2.40; H6 0.12 -0.92 1.41; C7 0.36 -2.69 2.71; H8 -0.64 -3.05 2.94; C9 1.57 -3.41 2.85; H10 1.64 -4.47 3.09; C11 2.65 -2.57 2.57; H12 3.70 -2.86 2.61; C13 2.18 -1.26 2.19; H14 2.77 -0.35 2.39; Sc(s) -1.85 0.02 0.04; Sc(s) 0.66 2.67 0.08; Sc(s) 1.22 -2.58 0.40; Sc(s) 3.50 -0.07 0.06"}}, "notes": ["cyclo[CH(SiCl3)CHCHCHCH]* is taken as it lands from the gas, with no full bond from its Si to the slab. A form with one may be much lower, and may be the one in which it lands on another face."], "run_times": ["a search for a fragment's poses with the learned potential PET-MAD (78 atoms): 709 s on 16 vCPUs (Intel Xeon).", "a search for a step's saddles with the learned potential PET-MAD (78 atoms): 1,192 s on 16 vCPUs (Intel Xeon).", "rev-vdW-DF2 search for a saddle and its ends in our DFT code, with the learned potential PET-MAD choosing the steps (78 atoms): 5,431 s on 16 vCPUs (Intel Xeon).", "rev-vdW-DF2 relaxation of a slab in our DFT code (64 atoms): 66 s on 16 vCPUs (Intel Xeon).", "rev-vdW-DF2 single point on a slab in our DFT code, with a search for lower electronic states, 3 runs (64 to 78 atoms): 44 to 457 s each on 16 vCPUs (AMD EPYC, Intel Xeon).", "r²SCAN+rVV10 single point on a slab in our DFT code, with a search for lower electronic states, 2 runs (64 to 78 atoms): 141 to 309 s each on 16 vCPUs (AMD EPYC, Intel Xeon).", "optB88-vdW single point on a slab in our DFT code, with a search for lower electronic states, 2 runs (64 to 78 atoms): 51 to 57 s each on 16 vCPUs (AMD EPYC, Intel Xeon).", "RPBE single point on a slab in our DFT code, with a search for lower electronic states, 2 runs (64 to 78 atoms): 38 to 97 s each on 16 vCPUs (AMD EPYC, Intel Xeon).", "searches for saddles and their ends with a learned potential, and not DFT (78 atoms): 19 s on one shared H100.", "rev-vdW-DF2 force constants of an adsorbate by finite differences in our DFT code, 3 runs (78 atoms): 390 to 1,316 s each on 16 vCPUs (AMD EPYC, Intel Xeon)."]}